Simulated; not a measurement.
{"formula": "ZrCl4", "space_group": "Pca2_1", "property": "orbital make-up of the electronic states", "method": {"name": "r²SCAN+rVV10, with Löwdin's projections of the states", "program": "our DFT code", "known_error": "In our tests on 61 crystals, our DFT code and VASP agreed within 0.05 eV on a centre and 1 point on a share nine times in ten, but another choice of orbitals often changes a share by 10 to 60% of itself, and typically moves a centre by 0.1 eV, or by 0.3 for an early metal's d and 0.7 for a metal's p."}, "notes": ["Our DFT code projects the states on free atoms' orbitals, made orthogonal by Löwdin's method, and our own script averages over energy, so counts and shares are approximate.", "A shell's centre is the mean energy of the middle 80% of its filled states, over all its element's atoms, and its marks are the means around their 10% and 90% points. Its count includes its share of the bonds, so a formally empty shell has one too.", "Energies are from the valence-band top, and states are counted down to −17 eV. A shell may have gaps between its marks, so its centre is a mean and needn't be a level. Weight in a distant band can pull a mark far out, and the centre too.", "The shares of the highest filled and the lowest empty state are means over any states that are degenerate with them. Those within 0.3 eV can differ, since a flatter band nearby can outweigh that state.", "The rest of the states lies in shells that aren't named, such as most elements' outer s, or in no orbital, as between the atoms. Most metals' empty p shells aren't projected on, so their neighbours' counts and shares take in part of that weight.", "The remaining notes are on the crystal's structure and ground state.", "The gap of a halide in r²SCAN+rVV10 is typically 25 to 35% too narrow, by our tests."], "values": {"filled_shells": {"Zr 4d": {"electrons_per_atom": 2.4, "centre_eV": null, "lower_mark_eV": null, "upper_mark_eV": -0.9}, "Cl 3p": {"electrons_per_atom": 5.3, "centre_eV": -1.43, "lower_mark_eV": -3.0, "upper_mark_eV": -0.2}}, "shares_within_0.3_eV_of_the_valence_band_top_percent": {"Cl 3p": 98, "Zr 4d": 2, "the rest": 1}, "shares_within_0.3_eV_of_the_conduction_band_bottom_percent": {"Zr 4d": 78, "Cl 3p": 18, "the rest": 4}, "shares_of_the_highest_filled_state_percent": {"Cl 3p": 99}, "shares_of_the_lowest_empty_state_percent": {"Zr 4d": 74, "Cl 3p": 21, "the rest": 5}}, "structure": {"cell": {"a": 6.217, "b": 7.328, "c": 11.905}, "sites": [["Zr", "4a", 0.0782, 0.1671, 0], ["Cl", "4a", 0.0751, 0.6332, 0.3711], ["Cl", "4a", 0.0915, 0.111, 0.3852], ["Cl", "4a", 0.226, 0.3711, 0.128], ["Cl", "4a", 0.2494, 0.8918, 0.6164]], "relaxed_in": "r²SCAN+rVV10", "starting_structure": "a calculated one from the Open Quantum Materials Database"}, "ground_state": {"method": "r²SCAN+rVV10", "program": "our DFT code", "energy_above_hull_meV_per_atom": 0, "magnetic_order": "none"}, "notes_on_the_results": {"notes": ["Part of Zr 4d lies far down, among the s bands, which pull its lower mark down to −11.3 eV, and can pull its centre too, which comes out at −2.87 eV, so neither is given as a value."]}, "run_times": {"this_property": ["Our DFT code, r²SCAN+rVV10 single point with density of states (20 atoms, 48 k-points, 360-point k-mesh for the density of states): 50 s on 16 vCPUs (AMD EPYC)."]}}